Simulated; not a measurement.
{"formula": "B4C", "space_group": "Cm", "property": "sound speeds, the Debye temperature, and rough estimates of the thermal conductivity", "method": {"name": "Christoffel's equation for sound, starting from the crystal as relaxed in optB86b-vdW", "program": "VASP 6.6.1", "run_in": "optB86b-vdW", "by_quantity": ["Debye temperature, longitudinal speed of sound, transverse speed of sound: optB86b-vdW, from the elastic constants"], "in_general": "The elastic constants, from strained cells in the ground state's own method, give the speeds and the Debye temperature. Cahill's model gives the conductivity of a glass, and Slack's formula a rough one for the crystal, with no scattering calculated and the anharmonicity guessed from Poisson's ratio. In our test on 51 measured crystals, with r²SCAN's elastic constants, Slack's was typically off by a factor of 2.6, either way. The ground state's own program gives the stresses. Our own scripts fit the elastic constants to them, and apply the published formulas.", "caveats": ["Real boron carbide has mostly B₁₁C icosahedra and C–B–C chains, and is rhombohedral because the C takes different places in different icosahedra. In this ordered monoclinic model it always takes the same."]}, "structure": {"cell": {"a": 8.776, "b": 5.606, "c": 5.053, "beta": 118.78}, "sites": [["B", "2a", 0, 0, 0], ["B", "2a", 0.185, 0, 0.6576], ["B", "2a", 0.3831, 0, 0.6316], ["B", "2a", 0.6939, 0, 0.8087], ["B", "4b", 0.0245, 0.1626, 0.3245], ["B", "4b", 0.1324, 0.257, 0.1188], ["B", "4b", 0.2508, 0.2544, 0.5144], ["B", "4b", 0.3567, 0.1612, 0.304], ["C", "2a", 0.1964, 0, 0.9942], ["C", "2a", 0.5723, 0, 0.9234], ["C", "2a", 0.8179, 0, 0.701]], "relaxed_in": "optB86b-vdW", "starting_structure": "a calculated one from the Materials Project"}, "values": {"longitudinal_sound_speed_of_a_polycrystal_in_km/s": 14.08, "shear_sound_speed_of_a_polycrystal_in_km/s": 8.84, "Debye_mean_of_the_sound_speeds_in_km/s": 9.69, "highest_sound_speed_in_any_direction_in_km/s": 14.99, "lowest_sound_speed_in_any_direction_in_km/s": 7.82, "acoustic_impedance_of_a_polycrystal_in_MRayl": 35.6, "Debye_temperature_from_the_elastic_constants_in_K": 1490, "least_lattice_thermal_conductivity_at_300_K_by_Cahill's_model_in_W/(m_K)": 1.87, "lattice_thermal_conductivity_at_300_K_by_Slack's_formula_in_W/(m_K)": 90.5}, "notes_on_the_results": {"notes": ["Sound, from the elastic constants by VASP's optB86b-vdW: in a polycrystal 14.08 km/s lengthwise and 8.84 in shear, from a bulk modulus of 238 GPa, a shear modulus of 197 GPa and a density of 2.53 g/cm³. Its acoustic impedance is 35.6 MRayl.", "The three waves' speeds in km/s are 14.04, 8.60 and 8.52 along a; 14.59, 9.48 and 7.89 along b; 13.89, 9.69 and 8.16 along c. Over all directions they range from 7.82 to 14.99.", "Debye temperature: 1490 K, from a mean speed of 9.69 km/s, which is over the single crystal's directions and weights the slowest waves most.", "Cahill's model gives 1.87 W/(m K) at 300 K for the conductivity that its lattice would have as a glass, which is roughly the least that it could have.", "Slack's formula gives 91 W/(m K) at 300 K, for 15 atoms in the primitive cell and a Grüneisen parameter of 1.19, which is only guessed from Poisson's ratio, 0.17. No scattering of phonons was calculated."]}, "run_times": {"this_calculation": ["The learned potential PET-OMat, finite-difference Hessian to precondition DFT's relaxation, 9 runs (15 atoms): 10 to 17 s each on 4 vCPUs, summing to 2.2 min.", "VASP, optB86b-vdW relaxation in a fixed cell for the elastic constants, 9 runs (15 atoms, 180 k-points): from 49 s (2 steps) to 2.9 min (3 steps) on 32 vCPUs, summing to 15 min.", "Together these used 8.4 vCPU-hours."]}}